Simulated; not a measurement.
{"formula": "PaVI6", "space_group": "P-31m", "property": "electric field gradients and quadrupole couplings", "method": {"name": "r²SCAN+U+rVV10 (U = 1 eV on V)", "program": "dft", "known_error": "In our tests on 74 crystals, none a known magnet or with a U, 83 quadrupole couplings lay typically 10% from the measured ones, but small ones can be far off, and in four salts with nearly degenerate d orbitals Fe's Mössbauer splittings were mostly 1.6 to 3 times too large."}, "notes": ["The gradients are for atoms at rest. Vzz is the tensor's principal value of largest size. A coupling is the size of eQVzz/h, for the isotope's tabulated quadrupole moment Q (Stone, IAEA, INDC(NDS)-0833, 2021).", "Spin–orbit coupling is left out, which can move the gradients at and beside Pa and I. In our tests it moved some heavy elements' by next to nothing, and Bi's in Bi₂Se₃ by over half.", "The gradients are those of the magnetic state, whose order, uneven filling of the orbitals or slight distortion can give a site a gradient or an asymmetry that the structure's symmetry forbids. Where it makes a site's atoms differ, the largest is given. An NQR line leaves out the hyperfine field of that order, which would split it.", "The remaining notes are on the crystal's structure and ground state.", "Few compounds of Pa have been made, so a missing competing phase is likelier than usual.", "A partly filled 5f shell has several states in r²SCAN, and a calculation can end in one that is up to 0.1 eV per atom above the lowest, with another gap and another ranking of the magnetic orders.", "r²SCAN puts the filled 5f levels of protactinium too high and the empty ones too low, so the real gap may be much wider than r²SCAN's, as it was by 1.5 to 2 eV in our tests of three dioxides.", "With spin–orbit coupling a gap in r²SCAN+U+rVV10 is usually too narrow, so it needn't be nearer the real one than the gap without.", "r²SCAN+U+rVV10 can choose the wrong magnetic order, or give one to a crystal that really has none."], "caution": "Some of these results are doubtful; see the notes after them.", "structure": {"cell": {"a": 7.289, "c": 7.098}, "sites": [["Pa", "1a", 0, 0, 0], ["V", "1b", 0, 0, 0.5], ["I", "6k", 0.3237, 0, 0.2671]], "relaxed_in": "r²SCAN+U+rVV10 (U = 1 eV on V)", "starting_structure": "a guess, made by putting other elements into another crystal's structure, and relaxing or resizing it with learned potentials"}, "values": {"sites": {"Pa": {"Vzz_1e21_V_per_m2": null}, "V": {"Vzz_1e21_V_per_m2": -0.1, "asymmetry": 0.0, "isotope": "51V", "quadrupole_coupling_size_MHz": 0.126, "highest_NQR_line_MHz": 0.027}, "I": {"Vzz_1e21_V_per_m2": -20.0, "asymmetry": 0.84, "Vzz_axis": "at right angles to c", "isotope": "127I", "quadrupole_coupling_size_MHz": 333, "highest_NQR_line_MHz": 90.4}}}, "ground_state": {"method": "r²SCAN+U+rVV10", "program": "dft", "energy_above_hull_meV_per_atom": 4, "magnetic_order": "ferromagnetic", "kind_of_order_is_decided_in_this_method": false}, "notes_on_the_results": {"notes": ["In 10²¹ V/m², Vzz comes out as −13.0 (asymmetry 0.00) at Pa. That isn't given as a value, since the f shell may be partly filled, and this calculation can't be relied on for which of its orbitals are filled.", "By Löwdin's projections, I's p orbital along the axis of Vzz holds 1.84 electrons, and the two across it 1.69 each on average. These counts move charge from anions to cations, so they compare only between sites with like neighbours, and to about 0.03 electron. In our tests an imbalance of under 0.2 electron followed the gradient poorly.", "Where the asymmetry is near 1, Vzz's sign and axis say little.", "The remaining notes are on the crystal's structure and ground state.", "The crystal's relaxation began in space group C2/m with 8 atoms in the primitive cell, and ended within 0.03 Å of the higher symmetry of space group P-31m.", "The ground state's moments on protactinium are the spins alone, without the orbital moments that spin–orbit coupling brings. The real moments on protactinium, and their order, may be quite different, or they may vanish.", "The magnetic order is undecided, since the lowest states are too close to rank with confidence."]}, "run_times": {"this_property": ["r²SCAN+U+rVV10 single point with electric field gradients (8 atoms, 128 k-points, spin-polarised): 31 s on 16 vCPUs (AMD EPYC).", "r²SCAN+U+rVV10 single point (8 atoms, 128 k-points, spin-polarised): 37 s on 16 vCPUs (Intel Xeon).", "Together these used 18 vCPU-minutes."]}}